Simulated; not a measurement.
{"formula": "Na6PdF12", "space_group": "P-1", "property": "effective masses", "method": {"name": "r²SCAN without spin–orbit coupling or phonons, as the bare bands' conductivity masses, averaged over each edge's carriers at 300 K", "program": "The DFT code and BoltzTraP2 26.3.1"}, "notes": ["A carrier's mass is the harmonic mean over directions.", "The distance to the next band is the least at one k-point, among the states within 0.1 eV of the edge.", "The moments are held in their order, which a real crystal may have lost at 300 K. Another order, even of nearly the same energy, can halve or double a heavy mass.", "Values are capped at 50 mₑ. A heavier mass is only rough, and the interpolation's noise can make it far too light.", "The remaining notes are on the crystal's structure and ground state.", "Where the moments lie on non-metals, the gap in r²SCAN can be far narrower than a hybrid functional's.", "r²SCAN can choose the wrong magnetic order, or give one to a crystal that really has none."], "caution": "Some of these results are doubtful; see the notes after them.", "structure": {"cell": {"a": 6.347, "b": 6.42, "c": 6.508, "alpha": 101.87, "beta": 93.74, "gamma": 99.65}, "sites": [["Na", "2i", 0.1613, 0.2822, 0.6085], ["Na", "2i", 0.3041, 0.6002, 0.1259], ["Na", "2i", 0.3821, 0.8286, 0.7068], ["Pd", "1a", 0, 0, 0], ["F", "2i", 0.0321, 0.9365, 0.7034], ["F", "2i", 0.0432, 0.2964, 0.9763], ["F", "2i", 0.1293, 0.5619, 0.4386], ["F", "2i", 0.3, 0.9966, 0.0506], ["F", "2i", 0.4103, 0.5325, 0.8024], ["F", "2i", 0.4726, 0.1449, 0.5943]], "relaxed_in": "r²SCAN", "starting_structure": "a calculated one from the Alexandria database"}, "values": {"electron_mass_mₑ": "over 50", "electron_masses_by_direction_mₑ": {"at 14° from [011]": 37, "at 21° from [10−1]": "over 50", "at 7° from [1−11]": "over 50"}, "electron_density_of_states_mass_mₑ": 17, "effective_density_of_conduction_states_at_300_K_per_cm3": 1.7e+21, "distance_to_the_next_conduction_band_of_its_spin_eV": 0.29, "hole_mass_mₑ": "over 50", "hole_masses_by_direction_mₑ": {"at 17° from the normal to the ab plane": "over 50", "at 12° from [1−10]": "over 50", "at 15° from [110]": "over 50"}, "hole_density_of_states_mass_mₑ": 23, "effective_density_of_valence_states_at_300_K_per_cm3": 2.7e+21, "distance_to_the_next_valence_band_of_its_spin_eV": 0.05}, "ground_state": {"method": "r²SCAN", "program": "dft", "energy_above_hull_meV_per_atom": 30, "magnetic_order": "antiferromagnetic", "kind_of_order_is_decided_in_this_method": false}, "notes_on_the_results": {"notes": ["Electrons: 37.2 mₑ at 14° from [011], 80 at 21° from [10−1] and 34000 at 7° from [1−11], with a harmonic mean of 76. Their density-of-states mass, with all bands and valleys, is 16.9 mₑ. At the edge's own wavevector, the next band of its spin lies 0.36 eV higher. Among the states within 0.1 eV of the edge, that vertical distance falls to about 0.29 eV.", "Holes: 120 mₑ at 17° from the normal to the ab plane, 330 at 12° from [1−10] and 1400 at 15° from [110], with a harmonic mean of 250. Their density-of-states mass, with all bands and valleys, is 22.8 mₑ. At the edge's own wavevector, the next band of its spin lies 0.09 eV lower. Among the states within 0.1 eV of the edge, that vertical distance falls to about 0.05 eV.", "The gap of these bands, 0.90 eV, is well under HSE06's, 2.16, so their edges may be other states than the real ones, or have other shapes.", "The magnetic cell is twice as large as the crystal's primitive cell. That folds the bands, so the next band can be the same one, brought from another wavevector.", "The remaining notes are on the crystal's structure and ground state.", "The crystal's relaxation began in space group R-3 with 19 atoms in the primitive cell, and didn't keep that symmetry.", "The magnetic order is undecided, since the lowest states are too close to rank with confidence.", "Against the structure on which the magnetic orders were first compared, the lowest one's relaxation strains the crystal by up to 5.7% and shifts atoms by up to 0.24 Å."], "on_the_method": {"known_error": "We have no test on magnets or on bands as narrow as its electrons' and holes', whose masses depend strongly on the functional, and whose real carriers often hop as small polarons."}}, "run_times": {"this_property": ["r²SCAN single point with band energies, 6 runs (38 atoms, 6×6×6 k-mesh, spin-polarised): from 77 s (bands at 160 k-points) to 4.6 min (bands at 101 k-points) on 16 vCPUs, summing to 16 min.", "BoltzTraP2, band interpolation and Boltzmann transport (38 atoms, 22 bands, 123 irreducible k-points): 5 s on 4 vCPUs (Intel Xeon).", "Together these used 4.2 vCPU-hours."]}}